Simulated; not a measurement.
{"formula": "Er3O2F5", "space_group": "Pnma", "property": "Bader charges", "method": {"name": "r²SCAN, with Bader's analysis of the density", "program": "our DFT code", "known_error": "In our tests on ten compounds of lanthanides with 4f in the core, our DFT code's charge on the lanthanide was 0.03 to 0.08 e higher than VASP's, and no other element's differed by more."}, "notes": ["A Bader charge is not an oxidation state: in a salt it's usually smaller, and in an alloy it also counts how the atoms share the space.", "Our own script averages the atoms' charges, and gives any maximum of the density on a bond between two like atoms of a non-metal or metalloid to those atoms.", "The remaining notes are on the crystal's structure and ground state.", "Er is calculated as trivalent, with its 4f electrons held in the core, so their moment and levels are left out. Its PAW file is pslibrary's, regenerated with an added f projector that was set by agreement with VASP.", "The gap in r²SCAN is usually too narrow, but the 4f levels that are left out, above all Pr's and Tb's, can really lie inside a wide gap, and make the real one narrower still."], "values": {"mean_charges_e": {"Er": 2.29, "O": -1.39, "F": -0.82}, "mean_basin_volumes_Å3": {"Er": 12.1, "O": 12.6, "F": 12.5}}, "structure": {"cell": {"a": 5.557, "b": 16.897, "c": 5.294}, "sites": [["Er", "4c", 0.2383, 0.25, 0.0415], ["Er", "8d", 0.1737, 0.0972, 0.4622], ["O", "8d", 0.0378, 0.6684, 0.7973], ["F", "4c", 0.1134, 0.25, 0.6385], ["F", "8d", 0.115, 0.5137, 0.7158], ["F", "8d", 0.1646, 0.6261, 0.3269]], "relaxed_in": "r²SCAN", "starting_structure": "a calculated one from the Materials Project"}, "ground_state": {"method": "r²SCAN", "program": "our DFT code", "energy_above_hull_meV_per_atom": 0, "magnetic_order_without_4f_moments": "none"}, "run_times": {"this_property": ["Our DFT code, r²SCAN single point with Bader charges (40 atoms, 100 k-points): 35 s on 16 vCPUs (AMD EPYC)."]}}